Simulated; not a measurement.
{"formula": "Mg3ZrPt4", "space_group": "Pmma", "property": "plasma frequency and Fermi velocity", "method": {"name": "r²SCAN", "program": "The DFT code and BoltzTraP2 26.3.1", "known_error": "In our tests on 28 metals, its plasma frequencies missed the measured ones by 13% in the median and were mostly too high, most of all in the magnets Fe and FeSn, at 1.7 and 2.6 times the measured."}, "notes": ["BoltzTraP2 interpolated the bands from 928 irreducible k-points. The sums over the Fermi surface are at 300 K, without spin–orbit coupling. The plasma frequency is Drude's, unscreened. All electrons are taken to have one mean free path λ, which isn't calculated. Correlations that make electrons heavier are left out."], "structure": {"cell": {"a": 9.324, "b": 5.941, "c": 4.734}, "sites": [["Mg", "2a", 0, 0, 0], ["Mg", "2e", 0.25, 0, 0.4288], ["Mg", "2f", 0.25, 0.5, 0.4476], ["Zr", "2b", 0, 0.5, 0], ["Pt", "4h", 0, 0.2447, 0.5], ["Pt", "4k", 0.25, 0.2436, 0.9251]], "relaxed_in": "r²SCAN", "starting_structure": "a calculated one from the Alexandria database"}, "values": {"plasma_frequency_eV": 4.37, "rms_fermi_velocity_1e5_m_per_s": 6.69, "resistivity_times_mean_free_path_1e-16_ohm_m2": 18.5, "lowest_plasma_frequency_eV": 3.64, "highest_plasma_frequency_eV": 4.76, "resistivity_times_mean_free_path_along_best_axis_1e-16_ohm_m2": 16.0, "resistivity_times_mean_free_path_along_worst_axis_1e-16_ohm_m2": 25.2}, "ground_state": {"method": "r²SCAN", "program": "dft", "energy_above_hull_meV_per_atom": 7, "magnetic_order": "none"}, "notes_on_the_results": {"notes": ["The plasma frequency is 4.76 eV along a, 4.62 along c and 3.64 along b, with a root mean square of 4.37. On their own k-mesh, these sums have 0.27 states per eV and atom at the Fermi level.", "The resistivity times λ is 16.0 × 10⁻¹⁶ Ω m² along a, 16.7 along c and 25.2 along b, with a harmonic mean of 18.5."]}, "run_times": {"this_property": ["r²SCAN single point with band energies, 8 runs (16 atoms, 180 k-points): from 11 s (bands at 64 k-points) to 47 s (bands at 320 k-points) on 16 vCPUs (AMD EPYC), summing to 3.2 min.", "BoltzTraP2, band interpolation and Boltzmann transport, 4 runs (16 atoms): from 7 s (6 bands, 150 irreducible k-points) to 10 s (8 bands, 928 irreducible k-points) on 4 vCPUs (Intel Xeon), summing to 33 s.", "Together these used 53 vCPU-minutes."]}}